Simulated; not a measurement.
{"formula": "CsMn2InCl6", "space_group": "C2/c", "property": "electric field gradients and quadrupole couplings", "method": {"name": "r²SCAN+U+rVV10 (U = 1.7 eV on Mn)", "program": "dft", "known_error": "In our tests on 74 crystals, none a known magnet or with a U, 83 quadrupole couplings lay typically 10% from the measured ones, but small ones can be far off, and in four salts with nearly degenerate d orbitals Fe's Mössbauer splittings were mostly 1.6 to 3 times too large."}, "notes": ["The gradients are for atoms at rest. Vzz is the tensor's principal value of largest size. A coupling is the size of eQVzz/h, for the isotope's tabulated quadrupole moment Q (Stone, IAEA, INDC(NDS)-0833, 2021). A site's number counts its element's sites in the structure's order.", "Spin–orbit coupling is left out, which can move the gradients at and beside In. In our tests it moved some heavy elements' by next to nothing, and Bi's in Bi₂Se₃ by over half.", "The gradients are those of the magnetic state, whose order, uneven filling of the orbitals or slight distortion can give a site a gradient or an asymmetry that the structure's symmetry forbids. Where it makes a site's atoms differ, the largest is given. An NQR line leaves out the hyperfine field of that order, which would split it.", "The remaining notes are on the crystal's structure and ground state.", "In our tests on five chlorides and bromides, the gap in r²SCAN with a U was up to 1.5 eV too narrow.", "r²SCAN+U+rVV10 can choose the wrong magnetic order, or give one to a crystal that really has none."], "caution": "Some of these results are doubtful; see the notes after them.", "values": {"sites": {"Cs": {"Vzz_1e21_V_per_m2": 6.02, "asymmetry": 0.65, "isotope": "133Cs", "quadrupole_coupling_size_MHz": 0.499, "highest_NQR_line_MHz": 0.102}, "Mn": {"Vzz_1e21_V_per_m2": 3.64, "asymmetry": 0.37, "isotope": "55Mn", "quadrupole_coupling_size_MHz": 29.0, "highest_NQR_line_MHz": 8.49}, "In": {"Vzz_1e21_V_per_m2": 2.57, "asymmetry": 0.02, "isotope": "115In", "quadrupole_coupling_size_MHz": 48.0, "highest_NQR_line_MHz": 8.0}, "Cl1": {"Vzz_1e21_V_per_m2": 6.59, "asymmetry": 0.83, "Vzz_axis": "towards a neighbouring Mn", "isotope": "35Cl", "quadrupole_coupling_size_MHz": 13.0, "highest_NQR_line_MHz": 7.22}, "Cl2": {"Vzz_1e21_V_per_m2": 7.1, "asymmetry": 0.97, "Vzz_axis": "at 31° to its shortest bond (to Mn)", "isotope": "35Cl", "quadrupole_coupling_size_MHz": 14.0, "highest_NQR_line_MHz": 8.03}, "Cl3": {"Vzz_1e21_V_per_m2": 6.91, "asymmetry": 0.31, "Vzz_axis": "towards a neighbouring Mn", "isotope": "35Cl", "quadrupole_coupling_size_MHz": 13.6, "highest_NQR_line_MHz": 6.93}}}, "structure": {"cell": {"a": 14.219, "b": 12.052, "c": 7.258, "beta": 106.61}, "sites": [["Cs", "4e", 0, 0.204, 0.25], ["Mn", "8f", 0.223, 0.0843, 0.7607], ["In", "4e", 0, 0.6402, 0.25], ["Cl", "8f", 0.1075, 0.4465, 0.1536], ["Cl", "8f", 0.1327, 0.0266, -0.0163], ["Cl", "8f", 0.1982, 0.2722, 0.694]], "relaxed_in": "r²SCAN+U+rVV10 (U = 1.7 eV on Mn)", "starting_structure": "a calculated one from the Alexandria database"}, "ground_state": {"method": "r²SCAN+U+rVV10", "program": "dft", "energy_above_hull_meV_per_atom": 98, "magnetic_order": "antiferromagnetic"}, "notes_on_the_results": {"notes": ["By Löwdin's projections, Cl1's p orbital along the axis of Vzz holds 1.79 electrons, and the two across it 1.87 each on average; Cl2's p orbital along the axis of Vzz holds 1.82 electrons, and the two across it 1.89 each on average; Cl3's p orbital along the axis of Vzz holds 1.81 electrons, and the two across it 1.89 each on average. These counts move charge from anions to cations, so they compare only between sites with like neighbours, and to about 0.03 electron. In our tests an imbalance of under 0.2 electron followed the gradient poorly.", "Where the asymmetry is near 1, Vzz's sign and axis say little.", "The remaining notes are on the crystal's structure and ground state.", "The crystal's relaxation moved far from the starting structure."]}, "run_times": {"this_property": ["r²SCAN+U+rVV10 single point with electric field gradients (20 atoms, 75 k-points, spin-polarised): 62 s on 16 vCPUs (Intel Xeon).", "r²SCAN+U+rVV10 single point (20 atoms, 75 k-points, spin-polarised): 2.6 min on 16 vCPUs (Intel Xeon).", "Together these used 58 vCPU-minutes."]}}